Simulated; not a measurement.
{"formula": "Ti3SiN4", "space_group": "Pm-3m", "property": "dilute substitutional solute", "of": {"solute": "Cu"}, "method": {"name": "r²SCAN supercell, relaxed in a fixed cell and corrected for its strain", "program": "dft", "known_error": "In pure non-magnetic metals, plain r²SCAN missed 22 measured heats of solution by 0.13 eV on average and up to 0.5, 32 changes of volume by 0.6 Å³ and up to 3.8, with transition metals' the worst, and 18 bindings with a vacancy by 0.07 eV and up to 0.2, and all three heats at saturation were 0.3 to 0.7 eV too high; no compound was checked; no magnet was checked in this functional."}, "notes": ["One atom of Cu took the place of one of Si or N or Ti in an antiferromagnetic supercell of 96 atoms that repeats every 10.4 Å, and the atoms were relaxed in the fixed cell. Each of four unlike sites was calculated.", "No site between the atoms was calculated. Each relaxation kept its starting symmetry, so a lower form with less would have been missed. Zero-point motion and the entropy of vibrations are left out.", "An element's sites are numbered in the order in which the structure lists them."], "caution": "The crystal's structure or ground state is in some doubt; see the notes after the results.", "structure": {"cell": {"a": 4.228}, "sites": [["Ti", "3c", 0, 0.5, 0.5], ["Si", "1a", 0, 0, 0], ["N", "1b", 0.5, 0.5, 0.5], ["N", "3d", 0.5, 0, 0]], "relaxed_in": "r²SCAN", "starting_structure": "an ordered model of a disordered alloy, made by putting other elements into a structure from the Materials Project or the Crystallography Open Database and relaxing it with the learned potential PET-OMat"}, "values": {"heat_of_solution_from_its_element_eV": null, "heat_of_solution_at_saturation_eV": null, "change_of_volume_Å3_per_solute_atom": null}, "ground_state": {"method": "r²SCAN", "program": "dft", "energy_above_hull_meV_per_atom": 467, "magnetic_order": "antiferromagnetic", "kind_of_order_is_decided_in_this_method": false}, "notes_on_the_results": {"notes": ["With the Cu on Si, a check fails. The crystal itself has a lower form, into which the defect lets it relax. With the atom put back, the supercell of 96 atoms relaxes to 99 meV per atom under the crystal, or 9.52 eV in all. There N has moved furthest, by 0.55 Å, and to within 0.1 Å the space group is C2/m. The electrons or holes that it frees crowd the bands of so small a supercell, which can make its energy far too high. It changes the moments of atoms over 5.2 Å away by up to 0.4 μB, so the supercell has left the crystal's magnetic state. So the numbers below are only as calculated, and none counts as a value.", "Its heat of solution on Si is −4.33 eV, counted from fcc Cu (space group Fm-3m), so dissolving it gives off heat. That is for the growth of the host that favours the solute most, with a chemical potential, counted from the element at 0 K, of 0.00 eV for Si, in equilibrium with solid Si₃N₄ from the Materials Project and solid TiN from the Materials Project. It would be 0.83 eV on N2, 3.25 eV on Ti and 4.18 eV on N1, in the growth that favours each. At saturation the heat on Si is −4.23 eV, with chemical potentials, counted from the elements at 0 K, of −0.10 eV for Cu and 0.00 eV for Si, in equilibrium with solid Si₃N₄ from the Materials Project, solid TiN from the Materials Project and solid Cu₄Si from our own calculations. That heat depends on how stable solid Cu₄Si really is, for which only a predicted structure was used. With little or no cost even then, it may dissolve far beyond the dilute limit, or form a compound that isn't listed. The host lies 467 meV per atom above its competing phases, which set the chemical potentials. Its own atoms' are on average that much higher, and one element's may be several times that, which would shift the heats.", "Relaxing moves the nearest atoms: 6 N by 0.52 Å outwards on average. By the cell's stress and the host's bulk modulus, each atom of Cu would shrink the crystal by 5.2 Å³, or 55% of a mean atom's volume. For the fixed cell's strain, 0.01 eV has been taken off its energy there. The Cu itself has next to no moment. The cell has a net moment of 0.80 μB.", "With the Cu on N2, a check fails. The crystal itself has a lower form, into which the defect lets it relax. With the atom put back, the supercell of 96 atoms relaxes to 154 meV per atom under the crystal, or 14.78 eV in all. There N has moved furthest, by 0.69 Å, and to within 0.1 Å the space group is P-1. With the Cu on Ti, a check fails. The crystal itself has a lower form, into which the defect lets it relax. With the atom put back, the supercell of 96 atoms relaxes to 166 meV per atom under the crystal, or 15.98 eV in all. There N has moved furthest, by 0.69 Å, and to within 0.1 Å the space group is P-1. With the Cu on N1, a check fails. Of the 39 atoms over 5.2 Å away, it moves 4 by more than the 0.5 Å that is allowed. The largest such move is N's 0.54 Å, so the supercell may be too small for it, or the crystal unstable. The crystal itself has a lower form, into which the defect lets it relax. With the atom put back, the supercell of 96 atoms relaxes to 126 meV per atom under the crystal, or 12.05 eV in all. There N has moved furthest, by 0.60 Å, and to within 0.1 Å the space group is C2/m. That bears on no value, but does on any figure above for that site or pair.", "The remaining notes are on the crystal's structure and ground state.", "The magnetic order is undecided, since the lowest states are too close to rank with confidence. Only some starts reach its moments, and DFT often gives such a metal moments that the real one lacks, so this one's may not be real."]}, "run_times": {"this_property": ["Choice of a supercell: 2 s on 16 vCPUs (AMD EPYC).", "r²SCAN single point, 17 runs: from 25 s (16 atoms, 1,080 k-points, spin-polarised) to 7.3 min (96 atoms, 180 k-points, spin-polarised) on 16 vCPUs (AMD EPYC), summing to 45 min.", "r²SCAN single point, 2 runs (96 atoms, 180 k-points, spin-polarised): 12 to 13 min each on 32 vCPUs (AMD EPYC).", "r²SCAN relaxation in a fixed cell, 12 runs (96 atoms, 3×3×3 k-mesh, spin-polarised): from 4.1 min (9 steps) to 24 min (16 steps) on 16 vCPUs (AMD EPYC), summing to 2.0 h.", "Together these used 57 vCPU-hours.", "Its runs, timed or not, include those on the perfect crystal, but not any shared ones behind its elements' energies and its competing phases."]}}